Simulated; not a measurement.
{"formula": "BaCa2Ag6", "space_group": "P6/mmm", "property": "optical response and colour of a metal", "method": {"name": "r²SCAN", "program": "dft", "known_error": "In our tests on 21 metals, its reflectance near 633 nm missed the measured one by 4 percentage points in the median, but by 19 to 28 in copper, TiN and AuAl₂, and in an earlier test by 38 in VN."}, "notes": ["The spectrum is that of independent particles, without local fields or spin–orbit coupling. The free electrons' damping isn't calculated, but taken as 0.1 eV. The transitions between bands are smeared by 0.1 eV, and their lifetimes, which would smooth peaks and dips, are left out.", "A reflectance is a flat surface's at normal incidence, and the colour is that of its mirror reflection in daylight. They and ε are means over polarisations. The film is free-standing and has that mean ε, and the sunlight is AM1.5G. The sphere is far smaller than the wavelength, and a value for a range is a mean over photon energy.", "r²SCAN puts the filled d bands of Ag too high, so any transitions from them begin too low, in a true metal by some tenths of an eV.", "The lowest plasmon is taken as the first energy at which ε₁ rises through zero with an ε₂ under 2, or under 5 if that zero is sharp. The strongest peak of energy loss can lie far higher. Over 8 eV ε₁ often grazes zero, so the plasmon can be many eV wide, and another zero could have counted. Its energy hasn't been tested against measurement."], "values": {"unscreened_plasma_energy_of_free_electrons_eV": 4.63, "least_unscreened_plasma_energy_over_polarisations_eV": 4.02, "polarisation_of_plasmon_and_onset": "across c", "lowest_plasmon_eV": 8.29, "interband_onset_eV": null, "reflectance_percent": {"450 nm": 64, "550 nm": 61, "633 nm": 65, "650 nm": 65}, "permittivity_at_633_nm": {"ε1": -10, "ε2": 11}, "interband_ε2": {"0.5 eV": 46, "0.75 eV": 26, "1 eV": 16, "1.25 eV": 20, "1.5 eV": 19, "2 eV": 9.7, "3 eV": 4.4, "5 eV": 3.6}, "plasmonic_quality_−ε1/ε2_at_633_nm": 0.94, "colour_CIELAB": {"L*": 83, "a*": 2, "b*": 0, "C*": 2}, "sunlight_absorbed_by_an_opaque_piece_percent": 34, "daylight_through_a_10_nm_film_percent": 42, "width_of_hyperbolic_range_eV": 0.0, "absorption_of_a_small_sphere_in_water_um2_per_um3": {"400 to 700 nm": 34, "700 to 1350 nm": 7.2}, "mean_interband_ε2_from_800_to_2500_nm": 23}, "structure": {"cell": {"a": 8.287, "c": 3.841}, "sites": [["Ba", "1a", 0, 0, 0], ["Ca", "2c", "1/3", "2/3", 0], ["Ag", "6k", 0.338, 0, 0.5]], "relaxed_in": "r²SCAN", "starting_structure": "a calculated one from the Alexandria database"}, "ground_state": {"method": "r²SCAN", "program": "dft", "energy_above_hull_meV_per_atom": 53, "magnetic_order": "none"}, "notes_on_the_results": {"notes": ["The free electrons' plasma energy is 4.63 eV (4.9 across c and 4.0 along c). The plasmon is given for light polarised across c, where the crystal conducts best. That polarisation's ε₁ first rises through zero at 4.02 eV, but with an ε₂ of 2.3 that is too damped to count as a plasmon. With such a loss a zero counts only if its width is under a fifth of its energy, and this one's width is 1.64 eV. The lowest zero that is sharp, or has little loss, is the plasmon at 8.29 eV.", "Up to 8 eV, the mean ε₂ of the transitions between bands has local peaks of 23 at 1.4 eV and 4.1 at 4.8 eV. For light polarised across c, the ε₂ of the transitions between bands is already over 1 at 0.3 eV, the lowest energy that is looked at, so no onset is given. A clear window, in which it stays under 1 just above the plasmon, is looked for only where the plasmon lies under 5 eV.", "At 633 nm, by axis, ε is −15 + 11i across c and −0.76 + 11i along c. Depending on the polarisation, it reflects 76% across c and 45% along c, a contrast of 31 points.", "Between 0.5 and 5 eV, a small sphere of it in water absorbs with its most prominent peak at 3.43 eV, where its cross-section for each volume is 112 μm² per μm³ and ε is −2.5 + 2.4i for the polarisation that absorbs most. The sphere's plasmon needs ε₁ near −3.5 and a small ε₂.", "From 5.25 eV to 6.46 eV, ε₁ is negative for one polarisation and positive for another, and that is the widest of several such stretches. But to count as hyperbolic it has to be larger in size than ε₂ in both, and no such range is 0.05 eV wide. Within that stretch it comes nearest at 5.84 eV, where ε is −0.83 + 3.6i across c and 0.84 + 3.6i along c."]}, "run_times": {"this_property": ["r²SCAN single point with independent-particle optics (9 atoms, 297 k-points, 153 bands, k·p interpolation between the k-points): 1.7 min on 4 vCPUs (AMD EPYC)."]}}